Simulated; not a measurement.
{"formula": "BaSrMgSbAs", "space_group": "Cmc2_1", "property": "electric field gradients and quadrupole couplings", "method": {"name": "r²SCAN+rVV10", "program": "dft", "known_error": "In our tests on 74 crystals, 83 quadrupole couplings of various elements lay typically 10% from the measured ones, and within 25% four times in five, though small ones can be far off."}, "notes": ["The gradients are for atoms at rest. Vzz is the tensor's principal value of largest size. A coupling is the size of eQVzz/h, for the isotope's tabulated quadrupole moment Q (Stone, IAEA, INDC(NDS)-0833, 2021).", "Spin–orbit coupling is left out, which can move the gradients at and beside Sb. In our tests it moved some heavy elements' by next to nothing, and Bi's in Bi₂Se₃ by over half.", "The remaining notes are on the crystal's structure and ground state.", "Without spin–orbit coupling, a narrow gap in r²SCAN+rVV10 of a compound of Sb, Te, Hg or Tl can be too wide as well as too narrow."], "caution": "Some of these results are doubtful; see the notes after them.", "structure": {"cell": {"a": 4.587, "b": 16.967, "c": 8.522}, "sites": [["Ba", "4a", 0, 0.0499, 0], ["Sr", "4a", 0, 0.2108, 0.3582], ["Mg", "4a", 0, 0.4008, 0.1473], ["Sb", "4a", 0, 0.4358, 0.8065], ["As", "4a", 0, 0.1755, 0.7173]], "relaxed_in": "r²SCAN+rVV10", "starting_structure": "a calculated one from the Open Quantum Materials Database"}, "values": {"sites": {"Ba": {"Vzz_1e21_V_per_m2": 8.54, "asymmetry": 0.86, "isotope": "137Ba", "quadrupole_coupling_size_MHz": 48.8, "highest_NQR_line_MHz": 27.2}, "Sr": {"Vzz_1e21_V_per_m2": 4.48, "asymmetry": 0.47, "isotope": "87Sr", "quadrupole_coupling_size_MHz": 33.1, "highest_NQR_line_MHz": 5.41}, "Mg": {"Vzz_1e21_V_per_m2": -0.93, "asymmetry": 0.76, "isotope": "25Mg", "quadrupole_coupling_size_MHz": 4.49, "highest_NQR_line_MHz": 1.23}, "Sb": {"Vzz_1e21_V_per_m2": -13.6, "asymmetry": 0.97, "isotope": "121Sb", "quadrupole_coupling_size_MHz": 179, "highest_NQR_line_MHz": 47.5}, "As": {"Vzz_1e21_V_per_m2": -6.35, "asymmetry": 0.67, "Vzz_axis": "at 87° to its shortest bond (to Mg)", "isotope": "75As", "quadrupole_coupling_size_MHz": 47.8, "highest_NQR_line_MHz": 25.6}}}, "ground_state": {"method": "r²SCAN+rVV10", "program": "dft", "energy_above_hull_meV_per_atom": 50, "magnetic_order": "none"}, "notes_on_the_results": {"notes": ["By Löwdin's projections, As's p orbital along the axis of Vzz holds 1.47 electrons, and the two across it 1.46 each on average. These counts move charge from anions to cations, so they compare only between sites with like neighbours, and to about 0.03 electron. In our tests an imbalance of under 0.2 electron followed the gradient poorly.", "Where the asymmetry is near 1, Vzz's sign and axis say little."]}, "run_times": {"this_property": ["r²SCAN+rVV10 single point with electric field gradients (10 atoms, 144 k-points): 36 s on 4 vCPUs (AMD EPYC).", "r²SCAN+rVV10 single point (10 atoms, 144 k-points): 40 s on 4 vCPUs (AMD EPYC).", "Together these used 5.1 vCPU-minutes."]}}